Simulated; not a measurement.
{"material": "Pnma SrRuO₃(100) on I4/mcm Pt₃Ge(112)", "family": "joints between two conductors", "design": {"substrate": "Pt3Ge", "film": "SrRuO3", "fit": 1}, "method": "One abrupt interface between two stoichiometric slabs in vacuum, at 0 K, with the film strained to the substrate. Indices are on the axes of each space group's standard setting. Each crystal was relaxed beforehand in r²SCAN+rVV10 in VASP. The learned potential PET-MAD ranked its faces and endings, and with D3 chose the arrangement, and but for magnetic metals and some other magnets set the film's thinning and inner displacements and each slab's far face, which DFT holds as they are. r²SCAN+rVV10 in our DFT code (PAW, 480 eV, dipole correction) relaxed up to 6 Å on each side of the interface, and the same atoms of each slab alone, for up to three pairs of endings. The values are those of the pair with the highest work of separation less the cost of its two cuts, which is the potential's less what the bare slabs gain in DFT.", "check_against_measurements": {"summary": "The works were compared with published values for 30 pairs. The 6 pairs of solid elements, whose values rest on estimated surface energies, were 0.27 J/m² off (root mean square), but the 24 of a metal on a carbide, nitride or boride, mostly measured as liquid drops and then raised by 28% (the median by which the solid metals' calculated surface energies exceed their liquids' measured surface tensions), were 1.3 J/m² too high on average, and their differences hardly beat predicting none (1.15 against 1.26 J/m²). The work functions of 41 faces, nearly all of elements, were 0.31 eV off, and 0.11 eV too low on average. Works between other compounds, and the distance, are unchecked. About a fifth of the library was added after this comparison: most of its magnets, ordered alloys and semimetals, every crystal of over 24 atoms, and those with Pr, Nd or a noble gas.", "properties": {"work of separation": {"bar": "missed, with an error in a change of 1.18 J/m², against a bar of 0.45 and 1.44 for predicting no change", "least_change_taken_as_resolved": "1.45 J/m²"}, "contact potential": {"bar": "missed, with an error in a change of 0.41 eV, against a bar of 0.30 and 0.82 for predicting no change", "least_change_taken_as_resolved": "0.45 eV"}}}, "warnings": ["Nothing tests how far the two crystals would react in time, or whether this interface could be grown. Other faces, endings or oxygen contents can give very different values."], "substrate": {"formula": "Pt3Ge", "space_group": "I4/mcm", "lattice_lengths_A": [5.519, 5.519, 7.98], "face": "(112)", "cells_in_the_ending": 1, "outer_planes_before_relaxing": "Ge, Pt at 0.3 Å, Pt₄ at 1.4 Å, Pt at 2.5 Å (the cut goes through a plane of Ge₂, and leaves it partly filled, with Ge)", "on_the_relaxed_bare_face": "each element's outermost atom lies at a depth of 0.0 Å for Ge and 0.5 Å for Pt", "bare_work_function_eV": 5.15}, "film": {"formula": "SrRuO3", "space_group": "Pnma", "lattice_lengths_A": [5.531, 7.848, 5.568], "face": "(100)", "cells_in_the_ending": 1, "outer_planes_before_relaxing": "SrRu₂O₂, O₂ at 1.2 Å, O₂ at 1.6 Å, Sr₂Ru₂O₂ at 2.8 Å (the cut goes through a plane of Sr₂Ru₂O₂, and leaves it partly filled, with SrRu₂O₂)", "on_the_relaxed_bare_face": "each element's outermost atom lies at a depth of 0.0 Å for Sr, 0.0 Å for O and 0.3 Å for Ru", "note": "The lattice lengths are the unstrained crystal's, and the bare levels the strained film's.", "bare_work_function_eV": 3.43}, "fit": "1 cell of SrRuO₃(100) on 1 of Pt₃Ge(112), with [001] along [11-1], in 43.6 Å² and 90 atoms; the film is strained by +0.2% and −0.5% in the plane and +0.2% along its normal", "values": {"work_of_separation_J_per_m2": 2.25, "shortest_distance_across_A": 2.13, "contact_potential_eV": -1.72}, "standard_errors": {}, "definitions": {"work_of_separation_J_per_m2": "The energy to part the interface into two relaxed slabs, with the film still strained.", "shortest_distance_across_A": "The shortest distance between an atom of the substrate and one of the film.", "contact_potential_eV": "The film's work function less the substrate's, on the bare faces that join."}, "search": ["the learned potential PET-MAD, with D3's dispersion, relaxed 120 placings of 9 pairs of endings, and has a work of separation of 2.67 J/m² for this one", "Pt₃Ge ends, before relaxing and in one cell of its face, in Ge, Pt at 0.3 Å, Pt₄ at 1.4 Å, Pt at 2.5 Å (the cut goes through a plane of Ge₂, and leaves it partly filled, with Ge)", "SrRuO₃ ends, before relaxing and in one cell of its face, in SrRu₂O₂, O₂ at 1.2 Å, O₂ at 1.6 Å, Sr₂Ru₂O₂ at 2.8 Å (the cut goes through a plane of Sr₂Ru₂O₂, and leaves it partly filled, with SrRu₂O₂)", "in the search, ferromagnetic SrRuO₃ kept its bulk's structure throughout"], "other_endings": ["in the same DFT with Pt₃Ge ending in Pt₂, Pt at 1.1 Å, Ge₂ at 1.4 Å, Pt at 1.7 Å (the cut goes through a plane of Pt₄, and leaves it partly filled, with Pt₂), which ranks 0.41 J/m² behind: contact potential −1.67 eV and work of separation 1.94 J/m², with a bare work function of 5.09 eV for Pt₃Ge and O–Pt nearest across (its joined cell's furthest atom, of O, moved 0.55 Å)", "in the same DFT with Pt₃Ge ending in Pt₂, Pt at 1.1 Å, Ge₂ at 1.4 Å, Pt at 1.7 Å (the cut goes through a plane of Pt₄, and leaves it partly filled, with Pt₂) and SrRuO₃ ending in O₂, Sr₂Ru₂O₂ at 1.2 Å, O₂ at 2.4 Å, O₂ at 2.8 Å, which ranks 0.45 J/m² behind: contact potential −0.15 eV and work of separation 1.64 J/m², with a bare work function of 5.09 eV for Pt₃Ge, a bare work function of 4.94 eV for SrRuO₃ and O–Ge nearest across (its joined cell's furthest atom, of Ge, moved 0.77 Å)"], "bonding": "shortest distance across 2.13 Å (O–Pt, the film's atom first); contacts within 1.17 times their covalent radii and 0.7 Å of both atoms' shortest: O–Pt 2.3 per nm² at 2.13 Å, Ru–Pt 13.8 per nm² at 2.69–2.80 Å, Sr–Pt 2.3 per nm² at 3.49 Å", "structure": {"cell_A": [[5.581, 0.0, 0.0], [0.0, 7.805, 0.0], [0.0, 0.0, 43.2]], "symbols": "Ge Pt Pt Pt Pt Pt Pt Ge Ge Pt Pt Pt Pt Pt Pt Ge Ge Pt Pt Pt Pt Pt Pt Ge Ge Pt Pt Pt Pt Pt Pt Ge Ge Pt Pt Pt Pt Pt Pt Ge Sr O O O O Sr O Ru Ru O Sr O O O O Sr O Ru Ru O Sr O O O O Sr O Ru Ru O Sr O O O O Sr O Ru Ru O Sr O O O O Sr O Ru Ru O", "substrate_atoms": 40, "positions_from_the_learned_potential_A": [[0.45, 1.96, 7.34], [3.17, 5.86, 7.92], [1.67, 3.75, 8.5], [1.67, 0.16, 8.49], [4.46, 3.48, 8.51], [4.46, 0.43, 8.51], [0.07, 5.86, 9.37], [3.31, 5.86, 10.22], [2.95, 1.95, 9.73], [0.46, 1.96, 10.28], [4.43, 7.78, 11.34], [4.43, 3.93, 11.34], [1.59, 7.32, 11.26], [1.59, 4.39, 11.26], [2.66, 1.95, 12.24], [0.19, 1.95, 12.7], [0.19, 5.85, 12.7], [3.29, 5.85, 13.02], [1.55, 3.9, 14.09], [1.55, 0.0, 14.09], [4.34, 3.45, 14.09], [4.34, 0.45, 14.09], [5.39, 5.85, 15.16], [2.88, 5.83, 15.49], [2.76, 1.95, 15.34], [0.34, 1.95, 15.97], [4.22, 7.77, 16.85], [4.21, 3.93, 16.84], [1.5, 7.36, 16.89], [1.48, 4.32, 16.91], [2.67, 1.94, 17.85], [0.19, 1.92, 18.47], [5.37, 5.85, 17.83], [3.0, 5.84, 18.71], [1.49, 3.71, 19.71], [1.49, 0.15, 19.72], [4.23, 3.44, 19.7], [4.23, 0.42, 19.72], [5.44, 5.83, 20.14], [2.7, 1.94, 21.0], [0.27, 1.93, 35.86], [4.6, 4.11, 34.76], [4.6, 7.56, 34.76], [1.8, 3.66, 34.43], [1.8, 0.2, 34.43], [3.06, 5.83, 33.33], [5.52, 1.93, 33.23], [0.25, 7.78, 33.21], [0.25, 3.88, 33.21], [0.56, 5.83, 33.19], [3.02, 1.93, 33.08], [4.27, 4.11, 31.98], [4.27, 7.56, 31.98], [1.48, 3.66, 31.66], [1.48, 0.2, 31.66], [0.23, 5.83, 30.56], [3.35, 1.93, 30.46], [3.04, 7.78, 30.44], [3.04, 3.88, 30.44], [2.73, 5.83, 30.42], [0.27, 1.93, 30.31], [4.6, 4.11, 29.21], [4.6, 7.56, 29.21], [1.8, 3.66, 28.89], [1.8, 0.2, 28.89], [3.06, 5.83, 27.79], [5.52, 1.93, 27.69], [0.25, 7.78, 27.67], [0.25, 3.88, 27.67], [0.56, 5.83, 27.65], [3.02, 1.93, 27.54], [4.27, 4.11, 26.44], [4.27, 7.56, 26.44], [1.48, 3.66, 26.12], [1.48, 0.2, 26.12], [0.23, 5.83, 25.02], [3.35, 1.93, 24.92], [3.04, 7.78, 24.9], [3.04, 3.88, 24.9], [2.73, 5.83, 24.88], [0.27, 1.93, 24.77], [4.6, 4.11, 23.67], [4.6, 7.56, 23.67], [1.8, 3.66, 23.35], [1.8, 0.2, 23.35], [3.06, 5.83, 22.25], [5.52, 1.93, 22.15], [0.25, 7.78, 22.13], [0.25, 3.88, 22.13], [0.56, 5.83, 22.11]], "relaxed_positions_A": [[0.45, 1.96, 7.34], [3.17, 5.86, 7.92], [1.67, 3.75, 8.5], [1.67, 0.16, 8.49], [4.46, 3.48, 8.51], [4.46, 0.43, 8.51], [0.07, 5.86, 9.37], [3.31, 5.86, 10.22], [2.95, 1.95, 9.73], [0.46, 1.96, 10.28], [4.43, 7.78, 11.34], [4.43, 3.93, 11.34], [1.59, 7.32, 11.26], [1.59, 4.39, 11.26], [2.66, 1.95, 12.24], [0.19, 1.95, 12.7], [0.19, 5.85, 12.7], [3.29, 5.85, 13.02], [1.55, 3.9, 14.09], [1.55, 0.0, 14.09], [4.34, 3.45, 14.09], [4.34, 0.45, 14.09], [5.39, 5.85, 15.16], [2.88, 5.84, 15.49], [2.81, 1.95, 15.36], [0.39, 1.95, 15.9], [4.28, 7.78, 16.87], [4.27, 3.92, 16.87], [1.53, 7.38, 16.9], [1.53, 4.32, 16.91], [2.72, 1.94, 17.87], [0.16, 1.94, 18.41], [5.43, 5.85, 17.88], [3.05, 5.84, 18.7], [1.51, 3.7, 19.69], [1.51, 0.18, 19.7], [4.27, 3.5, 19.72], [4.27, 0.38, 19.73], [5.57, 5.84, 20.2], [2.77, 1.94, 20.98], [0.19, 1.93, 35.74], [4.52, 4.11, 34.64], [4.52, 7.56, 34.64], [1.73, 3.66, 34.32], [1.73, 0.2, 34.32], [2.98, 5.83, 33.22], [5.44, 1.93, 33.12], [0.17, 7.79, 33.1], [0.17, 3.88, 33.1], [0.48, 5.83, 33.08], [2.94, 1.93, 32.97], [4.2, 4.11, 31.87], [4.2, 7.56, 31.87], [1.4, 3.66, 31.55], [1.4, 0.2, 31.55], [0.15, 5.83, 30.45], [3.27, 1.93, 30.34], [2.96, 7.79, 30.32], [2.96, 3.88, 30.32], [2.65, 5.83, 30.3], [0.19, 1.93, 30.2], [4.52, 4.11, 29.1], [4.52, 7.56, 29.1], [1.73, 3.66, 28.78], [1.73, 0.2, 28.78], [2.98, 5.83, 27.68], [5.44, 1.93, 27.57], [0.17, 7.79, 27.55], [0.17, 3.88, 27.55], [0.48, 5.83, 27.53], [2.94, 1.93, 27.43], [4.21, 4.11, 26.34], [4.21, 7.56, 26.34], [1.4, 3.68, 26.02], [1.4, 0.19, 26.02], [0.16, 5.83, 24.92], [3.27, 1.93, 24.92], [2.97, 7.81, 24.75], [2.97, 3.86, 24.75], [2.67, 5.83, 24.76], [0.19, 1.93, 24.7], [4.51, 4.12, 23.58], [4.51, 7.55, 23.58], [1.79, 3.64, 23.24], [1.78, 0.22, 23.24], [2.99, 5.84, 22.19], [5.51, 1.93, 22.19], [0.21, 7.87, 22.05], [0.21, 3.8, 22.05], [0.52, 5.84, 22.27]], "largest_force_eV_per_A": 0.11}, "run_times": ["structure search with the learned potential PET-MAD and D3 (90 atoms): 553 s on 16 vCPUs (AMD EPYC).", "r²SCAN+rVV10 relaxation of a slab in our DFT code, 7 runs (40 to 90 atoms): 52 to 2,630 s each on 16 vCPUs (AMD EPYC, Intel Xeon).", "r²SCAN+rVV10 single point of a slab in our DFT code, 7 runs (40 to 90 atoms): 40 to 553 s each on 16 vCPUs (AMD EPYC, Intel Xeon)."]}